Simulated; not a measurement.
{"formula": "MgZr3C", "space_group": "Cmcm", "property": "plasma frequency and Fermi velocity", "method": {"name": "r²SCAN", "program": "The DFT code and BoltzTraP2 26.3.1", "known_error": "In our tests on 28 metals, its plasma frequencies missed the measured ones by 13% in the median and were mostly too high, most of all in the magnets Fe and FeSn, at 1.7 and 2.6 times the measured."}, "notes": ["BoltzTraP2 interpolated the bands from 490 irreducible k-points. The sums over the Fermi surface are at 300 K, without spin–orbit coupling. The plasma frequency is Drude's, unscreened. All electrons are taken to have one mean free path λ, which isn't calculated. Correlations that make electrons heavier are left out."], "structure": {"cell": {"a": 3.367, "b": 12.393, "c": 9.31}, "sites": [["Mg", "4c", 0, 0.2553, 0.25], ["Zr", "4c", 0, 0.9685, 0.25], ["Zr", "8f", 0, 0.379, 0.5358], ["C", "4a", 0, 0, 0]], "relaxed_in": "r²SCAN", "starting_structure": "a calculated one from the Alexandria database"}, "values": {"plasma_frequency_eV": 2.86, "rms_fermi_velocity_1e5_m_per_s": 2.83, "resistivity_times_mean_free_path_1e-16_ohm_m2": 18.1, "lowest_plasma_frequency_eV": 1.93, "highest_plasma_frequency_eV": 3.97, "resistivity_times_mean_free_path_along_best_axis_1e-16_ohm_m2": 10.4, "resistivity_times_mean_free_path_along_worst_axis_1e-16_ohm_m2": 32.2}, "ground_state": {"method": "r²SCAN", "program": "dft", "energy_above_hull_meV_per_atom": 62, "magnetic_order": "none"}, "notes_on_the_results": {"notes": ["The plasma frequency is 3.97 eV along a, 2.23 along c and 1.93 along b, with a root mean square of 2.86. On their own k-mesh, these sums have 0.76 states per eV and atom at the Fermi level.", "The resistivity times λ is 10.4 × 10⁻¹⁶ Ω m² along a, 26.0 along c and 32.2 along b, with a harmonic mean of 18.1."]}, "run_times": {"this_property": ["r²SCAN single point with band energies, 5 runs (10 atoms, 288 k-points): from 13 s (bands at 88 k-points) to 28 s (bands at 490 k-points) on 16 vCPUs (Intel Xeon), summing to 98 s.", "BoltzTraP2, band interpolation and Boltzmann transport, 3 runs (10 atoms, 8 bands): from 2 s (88 irreducible k-points) to 3 s (490 irreducible k-points) on 4 vCPUs (AMD EPYC), summing to 7 s.", "Together these used 27 vCPU-minutes."]}}